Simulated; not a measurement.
{"formula": "MgAg6", "space_group": "R-3m", "property": "Bader charges", "method": {"name": "r²SCAN, with Bader's analysis of the density", "program": "our DFT code", "known_error": "In our tests on over 100 crystals, our DFT code's and VASP's mean charges of an element differed by 0.01 e in the median, and by about 0.3 e at most, in perchlorates, where our DFT code's match a calculation with all the electrons."}, "notes": ["Sites are numbered by element in the order of the structure's list, and are given only where an element's atoms differ by 0.05 e or more.", "A Bader charge is not an oxidation state: in a salt it's usually smaller, and in an alloy it also counts how the atoms share the space.", "Our own script averages the atoms' charges, and gives any maximum of the density on a bond between two like atoms of a non-metal or metalloid to those atoms.", "Electrons between the atoms, as in an electride, count as an atom's unless the density has a maximum there."], "structure": {"cell": {"a": 4.626, "c": 19.807}, "sites": [["Mg", "3a", 0, 0, 0], ["Ag", "6c", 0, 0, 0.1428], ["Ag", "6c", 0, 0, 0.2857], ["Ag", "6c", 0, 0, 0.4283]], "relaxed_in": "r²SCAN", "starting_structure": "a calculated one from the Alexandria database"}, "values": {"mean_charges_e": {"Mg": 1.57, "Ag": -0.26}, "charges_of_unlike_sites_e": {"Ag1": -0.16, "Ag2": -0.47, "Ag3": -0.15}, "mean_basin_volumes_Å3": {"Mg": 6.2, "Ag": 19.4}}, "ground_state": {"method": "r²SCAN", "program": "our DFT code", "energy_above_hull_meV_per_atom": 32, "magnetic_order": "none"}, "run_times": {"this_property": ["Our DFT code, r²SCAN single point with Bader charges (7 atoms, 864 k-points): 18 s on 4 vCPUs (AMD EPYC)."]}}